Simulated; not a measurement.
{"formula": "Sn2Ta2O7", "space_group": "Fd-3m", "property": "relaxed structure and ground state", "method": {"name": "PBE0", "program": "dft", "in_general": "The crystal is relaxed with density functional theory in a plane-wave PAW code, using PBE0, a hybrid functional with a quarter of exact exchange, with spin. DFT starts from a learned potential's guess (PET-MAD or PET-OMat) where that lies near the starting structure, and from the starting structure too where the guess goes far. A few collinear magnetic orders are tried wherever a moment survives, and the relaxation keeps the starting symmetry unless such an order lowers it. All this is at 0 K, for perfectly ordered crystals, without zero-point energy, spin–orbit coupling, a Hubbard U or long-range dispersion forces. Here r²SCAN relaxes each crystal first and searches its magnetic orders. PBE0 then relaxes it again on a coarser k-mesh, and its energy is corrected to the usual mesh by the change that r²SCAN shows between the two. In HSE06, where we tested it, that leaves an error of about 2 meV per atom in an insulator, and up to 20 in a metal. Where both functionals give a crystal no moments and a gap of over 0.15 eV, and r²SCAN shows that the coarser mesh displaces its structure, that is corrected in the same way.", "caveats": ["PBE0 is meant for wide gaps. In our tests, those that it put under 5 eV were 0.5 eV too wide on average, though ZnO's and AgCl's were a little too narrow."]}, "structure": {"origin_choice": 2, "cell": {"a": 10.625}, "sites": [["Sn", "16c", 0, 0, 0], ["Ta", "16d", 0.5, 0.5, 0.5], ["O", "8a", 0.125, 0.125, 0.125], ["O", "48f", 0.4382, 0.125, 0.125]], "relaxed_in": "PBE0", "starting_structure": "a calculated one from the Materials Project", "before_relaxation": {"space_group": "Fd-3m", "origin_choice": 2, "cell": {"a": 10.729}, "sites": [["Sn", "16c", 0, 0, 0], ["Ta", "16d", 0.5, 0.5, 0.5], ["O", "8a", 0.125, 0.125, 0.125], ["O", "48f", 0.438, 0.125, 0.125]]}}, "values": {"volume_Å3_per_atom": 13.63, "density_g_per_cm3": 7.88, "formation_energy_eV_per_atom": -2.227, "band_gap_eV": 3.07, "least_direct_gap_eV": 3.2, "magnetic_order": "none"}, "notes_on_the_results": {"notes": ["Relaxed Sn₂Ta₂O₇: space group Fd-3m, 22 atoms in the primitive cell, 13.63 Å³ per atom, 7.88 g/cm³", "Neighbours: Sn has 8 O (2 at 2.30 and 6 at 2.74 Å, the nearest two 180° apart). Ta has 6 O at 1.99 Å [TaO₆ octahedron]. O1 has 4 Sn at 2.30 Å. O2 has 2 Ta at 1.99 Å (141° apart) and 2 Sn at 2.74 Å. The shortest Sn–Sn distance is 3.76 Å, Sn–Ta 3.76 Å and Ta–Ta 3.76 Å.", "Formation energy: −2.227 eV per atom, from grey Sn (space group Fd-3m), bcc Ta (space group Im-3m) and O₂ molecules.", "Magnetism: no moments.", "r²SCAN had relaxed the crystal to 13.65 Å³ per atom.", "Band gap (PBE0): 3.07 eV, indirect, from L to Γ. The least direct gap is 3.20 eV, at L. On this structure r²SCAN's gap is 1.68 eV, and its least direct gap is 1.83 eV. PBE0 is meant for wide gaps. In our tests, those that it put under 5 eV were 0.5 eV too wide on average, though ZnO's and AgCl's were a little too narrow."]}, "run_times": {"this_calculation": ["r²SCAN single point, 4 runs (22 atoms): from 7 s (5×5×5 k-mesh) to 9 s (16 k-points) on 4 vCPUs, summing to 32 s.", "r²SCAN relaxation (22 atoms, 3×3×3 k-mesh, 4 steps): 7 s on 4 vCPUs (AMD EPYC).", "PBE0 relaxation (22 atoms, 16 k-points, 4 steps): 90 s on 16 vCPUs (Intel Xeon).", "r²SCAN single point with band energies, 2 runs (22 atoms, 3×3×3 k-mesh): 8 s (bands at 8 k-points) and 18 s (bands at 21 k-points) on 4 vCPUs (Intel Xeon).", "PBE0 single point with band energies (22 atoms, 3×3×3 k-mesh, bands at 2 k-points): 21 s on 16 vCPUs (AMD EPYC).", "Together these used 34 vCPU-minutes."]}}